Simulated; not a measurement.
{"material": "amorphous Al₀.₉Ga₀.₁O₁.₅ on InAlAs₂", "family": "amorphous insulators on silicon, germanium and other cubic channels", "design": {"channel": "InAlAs2", "host": "Al", "guest": "Ga", "share": 0.1, "nitrogen": 0}, "what": "one periodic stack of amorphous Al₀.₉Ga₀.₁O₁.₅ and InAlAs₂(001), with two interfaces", "formula": "Al85Ga7In24As40O114", "method": "A stack is periodic, with two abrupt interfaces on InAlAs₂(001), and has no native oxide, interlayer, hydrogen or fixed charge. Both of the channel's faces end in Al and In. The insulator has just enough extra anions to take the electrons of the faces' cut bonds. The channel is an unstrained, ordered cell of eight atoms, and not a random alloy. The insulator was melted and quenched between the faces by the learned potential PET-MAD, with every mass set to 25 u, under restraints that keep the channel whole, its back bonds free of anions, the anions apart and the film unpolarised. Then r²SCAN relaxed it for up to about eight steps at one k-point, with the channel's inner planes held, and lined up the two sides by the potentials at their atoms. The insulator's edges are medians over 6 cells of the glass alone, which PET-MAD quenched and r²SCAN relaxed. They are from PBE0 with 1/ε∞ of exact exchange, in one snapshot of PET-MAD's zero-point and 300 K vibrations. The channel's edges are HSE06's at r²SCAN's lattice, with the valence edge raised as spin–orbit coupling raises r²SCAN's. The code is our DFT code, but for the channel's lattice and spin–orbit shift and the glass's ε∞, which are VASP's.", "check_against_measurements": {"summary": "This method failed its check, against internal photoemission from one group on 12 channels and photoemission from seven groups on silicon. Between channels, a change in the insulator's conduction edge over the channel's valence edge was 0.68 eV off (root mean square), where 0.5 was allowed and predicting no change gives 0.70. A change of insulator was 0.69 eV off for electrons, against 0.64, and 0.87 for holes, against 0.92. Without silica, both were about twice as far off as predicting no change. Against internal photoemission, the conduction edges of insulators other than silica lay 0.5 eV too low on silicon, on average, and 0.5 eV too high on germanium. Barriers for holes were 0.7 eV too high on average, and Al₂O₃'s and HfO₂'s on silicon 0.9 to 2.3 eV too high. Nine of the alloy channels weren't compared, SiGe among them. The channel's gap, which the barrier for electrons subtracts, is unchecked, as are the density, the permittivity and the bonds.", "properties": {}}, "caveats": ["The potential feels no long-range field, and it sets where the ions near the interface end up, and so the interface's dipole. Melting eight pairs again in r²SCAN moved their mean barriers by up to 0.7 eV, and the standard errors leave that out.", "A stack has a gap if r²SCAN gives it over 0.3 eV at its one k-point. The others are averaged in, and the mean is unsound if they are the majority.", "By our own rule, a cell is partly crystallised if its cations' strongest Bragg peak is over half a perfect crystal's. Glassy ones have 0.15 to 0.4 of it, and some lie between.", "The hybrid's gaps of these glasses can miss those of real films by about 2 eV either way. Silica's is 9.9 eV against a measured 8.9 (Afanas'ev and Stesmans, 2000)."], "against_photoemission": "This very pair wasn't compared. In the check's Al₂O₃ on InAlAs₂, the insulator's conduction edge over the channel's valence edge is 0.50 eV below one group's measured value, and the barrier for holes is 1.56 eV above what follows from that group's gap of the insulator. This design may miss by another amount.", "this_stack": {"electron_barrier_ev": 1.654, "hole_barrier_ev": 3.783, "r2scan_gap_at_one_k_point_ev": 1.619}, "mean_of_all_stacks": {"electron_barrier_ev": 1.444, "hole_barrier_ev": 3.992, "percent_with_a_gap": 100.0}, "partly_crystallised": false, "strongest_bragg_peak_of_the_cations": 0.165, "mean_atom_of_the_channel_faces": {"bonds_to_insulator_anions": 2.188, "bonds_to_insulator_cations": 0.375, "bonds_along_the_face": 0.0, "share_with_under_four_bonds": 0.062}, "largest_force_left_ev_angstrom": 0.106, "quench_ps": 13.8, "structure_from_learned_potential": {"lattice_angstrom": [[11.771, 0.0, 0.0], [0.0, 11.771, 0.0], [0.0, 0.0, 32.861]], "sites_fractional": [["Al", 0.006, 0.0186, 0.4419], ["In", 0.2505, 0.243, 0.4455], ["Al", 0.9989, 0.4913, 0.4445], ["In", 0.2178, 0.6973, 0.4484], ["Al", 0.5308, 0.0315, 0.454], ["In", 0.7448, 0.2637, 0.4519], ["Al", 0.4539, 0.4861, 0.4473], ["In", 0.7784, 0.7966, 0.4559], ["As", 0.1102, 0.3655, 0.3988], ["As", 0.3955, 0.1232, 0.4038], ["As", 0.1142, 0.8662, 0.4065], ["As", 0.3819, 0.6293, 0.3999], ["As", 0.605, 0.3832, 0.4066], ["As", 0.8786, 0.1406, 0.4017], ["As", 0.6218, 0.8841, 0.4071], ["As", 0.8864, 0.6396, 0.4073], ["Al", 0.9975, 0.2499, 0.3556], ["In", 0.2534, 0.9974, 0.3609], ["Al", 0.9991, 0.75, 0.3586], ["In", 0.2463, 0.4963, 0.3573], ["Al", 0.5021, 0.251, 0.3589], ["In", 0.75, 0.0024, 0.3586], ["Al", 0.5064, 0.7565, 0.3594], ["In", 0.7501, 0.5066, 0.3617], ["As", 0.1142, 0.125, 0.3134], ["As", 0.3858, 0.375, 0.3134], ["As", 0.1142, 0.625, 0.3134], ["As", 0.3858, 0.875, 0.3134], ["As", 0.6142, 0.125, 0.3134], ["As", 0.8858, 0.375, 0.3134], ["As", 0.6142, 0.625, 0.3134], ["As", 0.8858, 0.875, 0.3134], ["Al", 0.0, 0.0, 0.2687], ["In", 0.25, 0.25, 0.2687], ["Al", 0.0, 0.5, 0.2687], ["In", 0.25, 0.75, 0.2687], ["Al", 0.5, 0.0, 0.2687], ["In", 0.75, 0.25, 0.2687], ["Al", 0.5, 0.5, 0.2687], ["In", 0.75, 0.75, 0.2687], ["As", 0.1142, 0.375, 0.2239], ["As", 0.3858, 0.125, 0.2239], ["As", 0.1142, 0.875, 0.2239], ["As", 0.3858, 0.625, 0.2239], ["As", 0.6142, 0.375, 0.2239], ["As", 0.8858, 0.125, 0.2239], ["As", 0.6142, 0.875, 0.2239], ["As", 0.8858, 0.625, 0.2239], ["Al", 0.0, 0.25, 0.1791], ["In", 0.25, 0.0, 0.1791], ["Al", 0.0, 0.75, 0.1791], ["In", 0.25, 0.5, 0.1791], ["Al", 0.5, 0.25, 0.1791], ["In", 0.75, 0.0, 0.1791], ["Al", 0.5, 0.75, 0.1791], ["In", 0.75, 0.5, 0.1791], ["As", 0.1142, 0.125, 0.1343], ["As", 0.3858, 0.375, 0.1343], ["As", 0.1142, 0.625, 0.1343], ["As", 0.3858, 0.875, 0.1343], ["As", 0.6142, 0.125, 0.1343], ["As", 0.8858, 0.375, 0.1343], ["As", 0.6142, 0.625, 0.1343], ["As", 0.8858, 0.875, 0.1343], ["Al", 0.0133, 0.9956, 0.0893], ["In", 0.2492, 0.2509, 0.0874], ["Al", 0.9978, 0.5081, 0.0874], ["In", 0.2491, 0.7476, 0.0879], ["Al", 0.4992, 0.0031, 0.0906], ["In", 0.7414, 0.2591, 0.0888], ["Al", 0.4946, 0.5014, 0.0878], ["In", 0.7543, 0.7439, 0.0908], ["As", 0.1385, 0.4056, 0.0464], ["As", 0.3948, 0.1252, 0.0419], ["As", 0.1205, 0.868, 0.038], ["As", 0.3855, 0.6277, 0.0414], ["As", 0.5961, 0.3735, 0.0405], ["As", 0.9042, 0.1403, 0.0532], ["As", 0.6183, 0.876, 0.0493], ["As", 0.8743, 0.6288, 0.0401], ["Al", 0.9859, 0.3055, 0.0149], ["In", 0.3061, 0.9546, 0.0031], ["Al", 0.9839, 0.7477, 0.9895], ["In", 0.259, 0.5258, 0.9828], ["Al", 0.4897, 0.2514, 0.9888], ["In", 0.7806, 0.991, 0.0189], ["Al", 0.5125, 0.7532, 0.0017], ["In", 0.728, 0.4999, 0.9956], ["O", 0.8205, 0.2976, 0.8251], ["O", 0.5726, 0.6424, 0.7279], ["Al", 0.855, 0.1875, 0.8606], ["O", 0.7294, 0.5265, 0.5366], ["O", 0.5133, 0.5455, 0.565], ["O", 0.339, 0.4034, 0.4655], ["Al", 0.9106, 0.7815, 0.8861], ["Ga", 0.0559, 0.9957, 0.8736], ["O", 0.1073, 0.1109, 0.4626], ["O", 0.6867, 0.0756, 0.622], ["Al", 0.5943, 0.7882, 0.7144], ["Al", 0.5052, 0.6479, 0.9231], ["Al", 0.6469, 0.1363, 0.6695], ["O", 0.7895, 0.0685, 0.9602], ["Al", 0.6802, 0.4453, 0.8879], ["O", 0.1269, 0.816, 0.56], ["Ga", 0.3746, 0.3068, 0.5341], ["Al", 0.4299, 0.9344, 0.7616], ["O", 0.8601, 0.9257, 0.8982], ["Al", 0.974, 0.0603, 0.7887], ["Al", 0.4286, 0.4236, 0.6597], ["Al", 0.5932, 0.462, 0.529], ["Al", 0.0268, 0.4205, 0.6037], ["O", 0.8194, 0.6186, 0.7548], ["Al", 0.9876, 0.8698, 0.6501], ["Al", 0.3416, 0.6792, 0.6388], ["Al", 0.4708, 0.9198, 0.5426], ["Al", 0.8576, 0.2558, 0.5507], ["Al", 0.2747, 0.5466, 0.8903], ["Al", 0.0749, 0.9599, 0.5711], ["Al", 0.2544, 0.2532, 0.623], ["O", 0.0877, 0.9621, 0.6247], ["Al", 0.2153, 0.9647, 0.6539], ["O", 0.0793, 0.9539, 0.7767], ["O", 0.6387, 0.6736, 0.81], ["O", 0.263, 0.3884, 0.778], ["O", 0.9789, 0.747, 0.6229], ["Al", 0.2242, 0.4668, 0.4961], ["O", 0.7579, 0.7744, 0.8709], ["Al", 0.3645, 0.1341, 0.6798], ["Al", 0.6207, 0.8191, 0.8014], ["O", 0.7304, 0.0547, 0.7049], ["O", 0.3254, 0.6875, 0.6935], ["O", 0.6207, 0.1383, 0.4745], ["Al", 0.8196, 0.048, 0.5974], ["O", 0.4919, 0.7736, 0.8957], ["O", 0.5317, 0.3219, 0.5307], ["Al", 0.9299, 0.5278, 0.8581], ["Al", 0.2867, 0.3439, 0.7287], ["Al", 0.7215, 0.939, 0.8748], ["Ga", 0.8416, 0.2747, 0.6501], ["Al", 0.6888, 0.6492, 0.8589], ["O", 0.2876, 0.8486, 0.7608], ["O", 0.7506, 0.0843, 0.5452], ["O", 0.3649, 0.9998, 0.9124], ["O", 0.5023, 0.1005, 0.6561], ["O", 0.9273, 0.389, 0.5632], ["O", 0.1643, 0.3638, 0.6076], ["O", 0.499, 0.2522, 0.8045], ["O", 0.6121, 0.9652, 0.9133], ["Al", 0.6616, 0.3001, 0.8037], ["O", 0.4612, 0.8488, 0.7171], ["Al", 0.8771, 0.4949, 0.5281], ["O", 0.3689, 0.2874, 0.6554], ["Al", 0.46, 0.3252, 0.8499], ["Ga", 0.4184, 0.5972, 0.7268], ["Al", 0.2955, 0.3058, 0.9234], ["O", 0.6098, 0.3436, 0.8587], ["O", 0.9366, 0.2529, 0.8995], ["Al", 0.2816, 0.8102, 0.5748], ["O", 0.1464, 0.8596, 0.6938], ["Al", 0.3425, 0.7525, 0.7997], ["Al", 0.3052, 0.8368, 0.7061], ["O", 0.3733, 0.5831, 0.9297], ["O", 0.328, 0.1795, 0.5025], ["O", 0.6716, 0.8337, 0.6701], ["O", 0.7813, 0.5287, 0.8593], ["O", 0.4713, 0.8333, 0.8009], ["O", 0.1457, 0.324, 0.4996], ["Ga", 0.9024, 0.3724, 0.9387], ["Al", 0.2928, 0.0976, 0.5464], ["Al", 0.901, 0.9794, 0.945], ["Al", 0.4728, 0.9014, 0.9207], ["O", 0.4946, 0.6999, 0.6345], ["Al", 0.9559, 0.5739, 0.7626], ["O", 0.9458, 0.7201, 0.9354], ["Al", 0.0893, 0.187, 0.5083], ["O", 0.0466, 0.8459, 0.8701], ["Al", 0.0165, 0.3394, 0.7003], ["O", 0.8762, 0.3889, 0.9948], ["Al", 0.5686, 0.5813, 0.6127], ["O", 0.1615, 0.3253, 0.7005], ["Al", 0.2948, 0.1019, 0.8854], ["Al", 0.5477, 0.0528, 0.6059], ["O", 0.9786, 0.6664, 0.8558], ["O", 0.9005, 0.9564, 0.4743], ["Ga", 0.4204, 0.6288, 0.5292], ["O", 0.3752, 0.2354, 0.881], ["O", 0.3943, 0.449, 0.712], ["O", 0.3773, 0.4519, 0.8523], ["O", 0.0431, 0.6947, 0.756], ["O", 0.9616, 0.2055, 0.7713], ["O", 0.3675, 0.2087, 0.7289], ["Al", 0.7922, 0.9238, 0.6859], ["O", 0.9283, 0.9773, 0.5629], ["O", 0.2926, 0.8367, 0.6308], ["Al", 0.6225, 0.1795, 0.5274], ["O", 0.2358, 0.8112, 0.8309], ["O", 0.5962, 0.5696, 0.8908], ["Al", 0.0477, 0.8322, 0.7357], ["O", 0.735, 0.7763, 0.5149], ["O", 0.9277, 0.8677, 0.7024], ["O", 0.5788, 0.1844, 0.956], ["O", 0.9592, 0.4243, 0.7401], ["O", 0.9078, 0.8858, 0.9862], ["O", 0.3284, 0.96, 0.5609], ["O", 0.4361, 0.8585, 0.9734], ["O", 0.2162, 0.5882, 0.8389], ["Al", 0.7604, 0.6749, 0.5507], ["O", 0.4869, 0.9463, 0.492], ["O", 0.3313, 0.5183, 0.6357], ["O", 0.1679, 0.6575, 0.9042], ["O", 0.2186, 0.4331, 0.9211], ["O", 0.1397, 0.0827, 0.5464], ["O", 0.3755, 0.3196, 0.967], ["O", 0.7098, 0.1827, 0.77], ["Al", 0.3002, 0.499, 0.8082], ["O", 0.0897, 0.5519, 0.5879], ["O", 0.941, 0.1733, 0.5168], ["O", 0.8687, 0.1969, 0.6011], ["O", 0.9573, 0.0836, 0.8415], ["O", 0.5611, 0.4676, 0.644], ["Ga", 0.6803, 0.5708, 0.7656], ["O", 0.1171, 0.5503, 0.4687], ["O", 0.3398, 0.0394, 0.7894], ["O", 0.9721, 0.4773, 0.8105], ["O", 0.2435, 0.1159, 0.644], ["Al", 0.8703, 0.0339, 0.5181], ["O", 0.9761, 0.4887, 0.9087], ["O", 0.7387, 0.1119, 0.8803], ["O", 0.7001, 0.2713, 0.6692], ["O", 0.0288, 0.0448, 0.9275], ["O", 0.6717, 0.8622, 0.7522], ["O", 0.8487, 0.0206, 0.7645], ["O", 0.2963, 0.4441, 0.5456], ["O", 0.3238, 0.2161, 0.5776], ["O", 0.2817, 0.6596, 0.5872], ["Al", 0.2402, 0.5079, 0.5921], ["Al", 0.0551, 0.1918, 0.9268], ["O", 0.318, 0.9899, 0.6948], ["O", 0.415, 0.7776, 0.5447], ["O", 0.6821, 0.6861, 0.5974], ["O", 0.747, 0.4154, 0.9337], ["O", 0.6784, 0.9463, 0.8225], ["O", 0.0917, 0.6245, 0.9811], ["Al", 0.6876, 0.0208, 0.7699], ["O", 0.2921, 0.6151, 0.4988], ["O", 0.5829, 0.6592, 0.9697], ["O", 0.6577, 0.426, 0.7772], ["Al", 0.8332, 0.157, 0.7373], ["O", 0.5196, 0.0989, 0.5567], ["Al", 0.4332, 0.1527, 0.773], ["O", 0.9167, 0.2182, 0.6966], ["Al", 0.1315, 0.7182, 0.8557], ["Al", 0.928, 0.347, 0.7879], ["Al", 0.6696, 0.1005, 0.9294], ["O", 0.8992, 0.4455, 0.4794], ["Al", 0.032, 0.692, 0.5791], ["O", 0.0372, 0.2782, 0.9669], ["Al", 0.2193, 0.9495, 0.8031], ["O", 0.9114, 0.6361, 0.5488], ["O", 0.859, 0.9547, 0.6385], ["Al", 0.6047, 0.7976, 0.6226], ["O", 0.9572, 0.3873, 0.65], ["O", 0.1993, 0.1885, 0.9156], ["Al", 0.049, 0.6093, 0.9303], ["O", 0.5349, 0.0452, 0.7595], ["O", 0.5228, 0.5429, 0.49], ["O", 0.7378, 0.2911, 0.5201], ["O", 0.194, 0.0391, 0.85], ["O", 0.3673, 0.6148, 0.7803], ["O", 0.5513, 0.907, 0.5922]]}, "structure_after_r2scan": {"lattice_angstrom": [[11.771, 0.0, 0.0], [0.0, 11.771, 0.0], [0.0, 0.0, 32.861]], "sites_fractional": [["Al", 0.0028, 0.0126, 0.4417], ["In", 0.2472, 0.2349, 0.4453], ["Al", 0.9971, 0.4864, 0.4453], ["In", 0.2155, 0.6911, 0.449], ["Al", 0.5283, 0.0229, 0.4542], ["In", 0.741, 0.2559, 0.4522], ["Al", 0.4523, 0.4771, 0.4471], ["In", 0.7777, 0.7912, 0.4562], ["As", 0.1093, 0.3617, 0.3997], ["As", 0.395, 0.1194, 0.404], ["As", 0.1144, 0.8617, 0.407], ["As", 0.3804, 0.6249, 0.4009], ["As", 0.6047, 0.3771, 0.4063], ["As", 0.8765, 0.1377, 0.4022], ["As", 0.62, 0.8777, 0.4076], ["As", 0.8863, 0.6366, 0.4079], ["Al", 0.9958, 0.2481, 0.3558], ["In", 0.252, 0.9957, 0.361], ["Al", 0.9982, 0.7482, 0.3585], ["In", 0.2444, 0.4944, 0.3575], ["Al", 0.4998, 0.2477, 0.3585], ["In", 0.7472, 0.999, 0.359], ["Al", 0.5033, 0.753, 0.3596], ["In", 0.7493, 0.5047, 0.3619], ["As", 0.1142, 0.125, 0.3134], ["As", 0.3858, 0.375, 0.3134], ["As", 0.1142, 0.625, 0.3134], ["As", 0.3858, 0.875, 0.3134], ["As", 0.6142, 0.125, 0.3134], ["As", 0.8858, 0.375, 0.3134], ["As", 0.6142, 0.625, 0.3134], ["As", 0.8858, 0.875, 0.3134], ["Al", 0.0, 0.0, 0.2687], ["In", 0.25, 0.25, 0.2687], ["Al", 0.0, 0.5, 0.2687], ["In", 0.25, 0.75, 0.2687], ["Al", 0.5, 0.0, 0.2687], ["In", 0.75, 0.25, 0.2687], ["Al", 0.5, 0.5, 0.2687], ["In", 0.75, 0.75, 0.2687], ["As", 0.1142, 0.375, 0.2239], ["As", 0.3858, 0.125, 0.2239], ["As", 0.1142, 0.875, 0.2239], ["As", 0.3858, 0.625, 0.2239], ["As", 0.6142, 0.375, 0.2239], ["As", 0.8858, 0.125, 0.2239], ["As", 0.6142, 0.875, 0.2239], ["As", 0.8858, 0.625, 0.2239], ["Al", 0.0, 0.25, 0.1791], ["In", 0.25, 0.0, 0.1791], ["Al", 0.0, 0.75, 0.1791], ["In", 0.25, 0.5, 0.1791], ["Al", 0.5, 0.25, 0.1791], ["In", 0.75, 0.0, 0.1791], ["Al", 0.5, 0.75, 0.1791], ["In", 0.75, 0.5, 0.1791], ["As", 0.1142, 0.125, 0.1343], ["As", 0.3858, 0.375, 0.1343], ["As", 0.1142, 0.625, 0.1343], ["As", 0.3858, 0.875, 0.1343], ["As", 0.6142, 0.125, 0.1343], ["As", 0.8858, 0.375, 0.1343], ["As", 0.6142, 0.625, 0.1343], ["As", 0.8858, 0.875, 0.1343], ["Al", 0.0133, 0.9945, 0.0893], ["In", 0.2508, 0.249, 0.0877], ["Al", 0.9995, 0.5064, 0.0871], ["In", 0.2496, 0.7467, 0.088], ["Al", 0.4996, 0.0017, 0.0902], ["In", 0.7416, 0.2574, 0.0891], ["Al", 0.4958, 0.5, 0.0873], ["In", 0.7537, 0.744, 0.0906], ["As", 0.1393, 0.4018, 0.0456], ["As", 0.392, 0.1217, 0.0416], ["As", 0.1169, 0.8639, 0.0382], ["As", 0.3837, 0.6248, 0.0413], ["As", 0.5942, 0.3669, 0.0402], ["As", 0.9024, 0.1377, 0.0532], ["As", 0.6163, 0.8734, 0.0484], ["As", 0.8731, 0.6248, 0.0403], ["Al", 0.9863, 0.2985, 0.0147], ["In", 0.3001, 0.9516, 0.0027], ["Al", 0.9806, 0.7416, 0.9892], ["In", 0.2562, 0.5194, 0.9833], ["Al", 0.486, 0.244, 0.9884], ["In", 0.7795, 0.9877, 0.0187], ["Al", 0.5091, 0.7508, 0.0012], ["In", 0.7295, 0.4921, 0.9969], ["O", 0.8161, 0.2882, 0.8248], ["O", 0.5679, 0.6326, 0.7279], ["Al", 0.8504, 0.1787, 0.8605], ["O", 0.7275, 0.5176, 0.5372], ["O", 0.5113, 0.5365, 0.5646], ["O", 0.339, 0.3935, 0.4671], ["Al", 0.9064, 0.7733, 0.8858], ["Ga", 0.0525, 0.9873, 0.8731], ["O", 0.1038, 0.1043, 0.4629], ["O", 0.684, 0.0627, 0.6227], ["Al", 0.5897, 0.7779, 0.714], ["Al", 0.5012, 0.6411, 0.923], ["Al", 0.6436, 0.1245, 0.6699], ["O", 0.7864, 0.0614, 0.9594], ["Al", 0.6769, 0.4362, 0.8881], ["O", 0.1238, 0.8086, 0.5605], ["Ga", 0.3704, 0.2993, 0.5327], ["Al", 0.4232, 0.9253, 0.7594], ["O", 0.8563, 0.9178, 0.8975], ["Al", 0.9698, 0.051, 0.7887], ["Al", 0.4274, 0.4132, 0.6596], ["Al", 0.5916, 0.4524, 0.5286], ["Al", 0.0236, 0.4105, 0.6043], ["O", 0.8153, 0.6075, 0.7563], ["Al", 0.9893, 0.861, 0.6516], ["Al", 0.3385, 0.6687, 0.6391], ["Al", 0.4672, 0.911, 0.5428], ["Al", 0.8534, 0.2464, 0.5514], ["Al", 0.2709, 0.5389, 0.8903], ["Al", 0.0719, 0.9522, 0.5713], ["Al", 0.2536, 0.2447, 0.6224], ["O", 0.0853, 0.9558, 0.6247], ["Al", 0.2122, 0.9592, 0.6539], ["O", 0.074, 0.944, 0.7763], ["O", 0.6331, 0.6645, 0.8102], ["O", 0.2613, 0.379, 0.7786], ["O", 0.9811, 0.7381, 0.6244], ["Al", 0.2226, 0.4593, 0.4965], ["O", 0.754, 0.7648, 0.8711], ["Al", 0.3619, 0.1258, 0.6798], ["Al", 0.6137, 0.8097, 0.8013], ["O", 0.7273, 0.0428, 0.7051], ["O", 0.3189, 0.676, 0.6934], ["O", 0.6182, 0.1298, 0.4748], ["Al", 0.8174, 0.0374, 0.5979], ["O", 0.4873, 0.7658, 0.8951], ["O", 0.5281, 0.3129, 0.5308], ["Al", 0.9258, 0.5189, 0.8581], ["Al", 0.2833, 0.3347, 0.7292], ["Al", 0.717, 0.9307, 0.8745], ["Ga", 0.838, 0.2648, 0.6506], ["Al", 0.6841, 0.6399, 0.8591], ["O", 0.2819, 0.8386, 0.7592], ["O", 0.7479, 0.0757, 0.5457], ["O", 0.3624, 0.9925, 0.9104], ["O", 0.4991, 0.0895, 0.6564], ["O", 0.9228, 0.38, 0.5642], ["O", 0.1613, 0.3545, 0.6087], ["O", 0.4954, 0.2414, 0.8045], ["O", 0.6088, 0.9565, 0.9132], ["Al", 0.6572, 0.29, 0.8034], ["O", 0.4565, 0.8383, 0.7154], ["Al", 0.8752, 0.4865, 0.5289], ["O", 0.3677, 0.2776, 0.6551], ["Al", 0.4567, 0.3169, 0.8495], ["Ga", 0.4137, 0.5871, 0.7266], ["Al", 0.2916, 0.2983, 0.9227], ["O", 0.606, 0.3352, 0.8584], ["O", 0.9329, 0.245, 0.8992], ["Al", 0.2783, 0.8022, 0.5758], ["O", 0.1389, 0.8519, 0.6931], ["Al", 0.3364, 0.7438, 0.7985], ["Al", 0.3002, 0.8265, 0.7041], ["O", 0.3693, 0.5757, 0.9299], ["O", 0.3254, 0.1696, 0.5021], ["O", 0.6692, 0.8225, 0.6701], ["O", 0.7772, 0.5197, 0.8592], ["O", 0.4647, 0.8244, 0.7992], ["O", 0.1428, 0.3171, 0.5003], ["Ga", 0.8998, 0.3642, 0.9387], ["Al", 0.2898, 0.0895, 0.5461], ["Al", 0.8975, 0.972, 0.9441], ["Al", 0.4688, 0.8941, 0.9199], ["O", 0.4914, 0.6894, 0.6347], ["Al", 0.9523, 0.5628, 0.7628], ["O", 0.9418, 0.7133, 0.9352], ["Al", 0.0857, 0.1803, 0.5084], ["O", 0.0426, 0.8376, 0.8699], ["Al", 0.0125, 0.3288, 0.7008], ["O", 0.878, 0.3841, 0.9947], ["Al", 0.5657, 0.5713, 0.6123], ["O", 0.1574, 0.3161, 0.7018], ["Al", 0.2909, 0.0948, 0.8842], ["Al", 0.5451, 0.0422, 0.6062], ["O", 0.975, 0.6574, 0.8559], ["O", 0.8969, 0.9498, 0.4742], ["Ga", 0.4231, 0.622, 0.5277], ["O", 0.3714, 0.228, 0.8804], ["O", 0.3908, 0.439, 0.7116], ["O", 0.3753, 0.4446, 0.8522], ["O", 0.0393, 0.6838, 0.7559], ["O", 0.958, 0.1961, 0.7714], ["O", 0.3639, 0.2, 0.7288], ["Al", 0.7898, 0.9126, 0.6855], ["O", 0.9254, 0.9683, 0.5631], ["O", 0.2911, 0.8301, 0.6326], ["Al", 0.6187, 0.1708, 0.5275], ["O", 0.2302, 0.8026, 0.8298], ["O", 0.5928, 0.5607, 0.8914], ["Al", 0.043, 0.8217, 0.7359], ["O", 0.7334, 0.7693, 0.5154], ["O", 0.9231, 0.8567, 0.7031], ["O", 0.5754, 0.1771, 0.9556], ["O", 0.9538, 0.4141, 0.7403], ["O", 0.9065, 0.8805, 0.9859], ["O", 0.3253, 0.952, 0.5616], ["O", 0.4322, 0.8559, 0.9731], ["O", 0.213, 0.5802, 0.8389], ["Al", 0.758, 0.6661, 0.5508], ["O", 0.4837, 0.9373, 0.4923], ["O", 0.331, 0.5081, 0.6352], ["O", 0.1646, 0.6508, 0.9041], ["O", 0.2141, 0.425, 0.9202], ["O", 0.1367, 0.0749, 0.5464], ["O", 0.3724, 0.3134, 0.9663], ["O", 0.7047, 0.1732, 0.7696], ["Al", 0.2971, 0.4906, 0.8085], ["O", 0.0857, 0.5418, 0.5885], ["O", 0.9378, 0.1653, 0.5175], ["O", 0.865, 0.1867, 0.6017], ["O", 0.953, 0.0753, 0.8414], ["O", 0.5597, 0.4576, 0.6438], ["Ga", 0.675, 0.561, 0.7659], ["O", 0.116, 0.5443, 0.4696], ["O", 0.3345, 0.0296, 0.7882], ["O", 0.9692, 0.4664, 0.8109], ["O", 0.2414, 0.1084, 0.6439], ["Al", 0.8671, 0.026, 0.5183], ["O", 0.9719, 0.4819, 0.9088], ["O", 0.7341, 0.1033, 0.8798], ["O", 0.6964, 0.2595, 0.6698], ["O", 0.0257, 0.0369, 0.9267], ["O", 0.665, 0.8519, 0.7522], ["O", 0.8436, 0.0113, 0.7653], ["O", 0.2922, 0.436, 0.5463], ["O", 0.321, 0.2088, 0.5768], ["O", 0.273, 0.6531, 0.5892], ["Al", 0.2364, 0.4994, 0.5924], ["Al", 0.052, 0.1839, 0.9262], ["O", 0.3128, 0.9824, 0.6957], ["O", 0.4112, 0.7685, 0.5459], ["O", 0.6788, 0.6765, 0.5975], ["O", 0.7444, 0.4067, 0.9338], ["O", 0.6722, 0.9365, 0.8224], ["O", 0.0883, 0.6193, 0.9809], ["Al", 0.6825, 0.0101, 0.7695], ["O", 0.2929, 0.607, 0.4988], ["O", 0.5777, 0.6562, 0.9693], ["O", 0.6513, 0.4161, 0.7769], ["Al", 0.8286, 0.1464, 0.7374], ["O", 0.518, 0.0884, 0.557], ["Al", 0.4292, 0.1426, 0.7728], ["O", 0.9123, 0.2078, 0.6971], ["Al", 0.1276, 0.7103, 0.8555], ["Al", 0.9238, 0.3372, 0.788], ["Al", 0.6654, 0.0927, 0.9289], ["O", 0.8981, 0.4391, 0.4802], ["Al", 0.0304, 0.6832, 0.58], ["O", 0.0357, 0.2678, 0.9668], ["Al", 0.2144, 0.9408, 0.8023], ["O", 0.909, 0.6278, 0.5498], ["O", 0.8593, 0.9454, 0.6391], ["Al", 0.6013, 0.7872, 0.6226], ["O", 0.954, 0.3768, 0.6506], ["O", 0.1958, 0.1808, 0.9146], ["Al", 0.0453, 0.6027, 0.9302], ["O", 0.5299, 0.0352, 0.7586], ["O", 0.5233, 0.5343, 0.4894], ["O", 0.7338, 0.2825, 0.521], ["O", 0.1897, 0.0309, 0.849], ["O", 0.3622, 0.6058, 0.7798], ["O", 0.5471, 0.8966, 0.5925]]}, "definitions": "The barrier for holes is the channel's valence edge less the insulator's, and that for electrons is the insulator's conduction edge less the channel's. By our own rule, the glass's valence edge passes over one filled level for every 20 anions, which in oxides usually puts it 0.2 to 0.7 eV under the highest, and with nitrogen can put it further. Its conduction edge passes over up to as many empty levels that are spread over fewer than ten atoms.", "run_times": ["r²SCAN and HSE06 on the channel's crystal in our DFT code (8 atoms): 322 s on 16 vCPUs (Intel Xeon).", "melt, quench and vibrations of the glass with PET-MAD, 6 runs (125 atoms): 2,882 to 3,469 s each on 4 vCPUs (AMD EPYC).", "r²SCAN relaxation of the glass in our DFT code, 6 runs (125 atoms): 82 to 259 s each on 16 vCPUs (AMD EPYC).", "levels of the glass in our DFT code, once with HSE06 and twice with dielectric-dependent PBE0, 6 runs (125 atoms): 186 to 327 s each on 16 vCPUs (AMD EPYC).", "melt and quench of the insulator on the channel with PET-MAD, 10 runs (270 atoms): 1,144 to 2,047 s each on 16 vCPUs (AMD EPYC).", "r²SCAN relaxation of the stack in our DFT code, 10 runs (270 atoms): 190 to 489 s each on 16 vCPUs (AMD EPYC, Intel Xeon)."]}